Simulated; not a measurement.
{"formula": "Mo2MnFe3", "space_group": "P6_3/mmc", "property": "optical response and colour of a metal", "method": {"name": "r²SCAN", "program": "dft", "known_error": "In our tests on 21 metals, its reflectance near 633 nm missed the measured one by 4 percentage points in the median, but by 19 to 28 in copper, TiN and AuAl₂, and in an earlier test by 38 in VN."}, "notes": ["The spectrum is that of independent particles, without local fields or spin–orbit coupling. The free electrons' damping isn't calculated, but taken as 0.1 eV. The transitions between bands are smeared by 0.1 eV, and their lifetimes, which would smooth peaks and dips, are left out.", "A reflectance is a flat surface's at normal incidence, and the colour is that of its mirror reflection in daylight. They and ε are means over polarisations. The film is free-standing and has that mean ε, and the sunlight is AM1.5G. The sphere is far smaller than the wavelength, and a value for a range is a mean over photon energy.", "These are the figures of the magnetic order that is given, and can change much with that order. The plasma energy and colour can be far off if the moments are false. Its magnetic order, with its orbitals, has less symmetry than the structure, and so adds to any difference between polarisations. Domains, or warmth, would average that part out.", "The lowest plasmon is taken as the first energy at which ε₁ rises through zero with an ε₂ under 2, or under 5 if that zero is sharp. The strongest peak of energy loss can lie far higher. Over 8 eV ε₁ often grazes zero, so the plasmon can be many eV wide, and another zero could have counted. Its energy hasn't been tested against measurement.", "The remaining notes are on the crystal's structure and ground state.", "r²SCAN puts the magnetic metals Cr, Fe and Co too low in energy beside many of their compounds, so one that has been made can seem unstable, most of all where that element is among its competing phases.", "A non-collinear magnetic order, of which none was calculated, may be lower.", "r²SCAN can give a metal moments that are too large, or that the real one lacks, and can choose the wrong order."], "caution": "The crystal's structure or ground state is in some doubt; see the notes after the results.", "structure": {"cell": {"a": 4.749, "c": 7.993}, "sites": [["Mo", "4f", "1/3", "2/3", 0.0619], ["Mn", "2a", 0, 0, 0], ["Fe", "6h", 0.8296, 0.6592, 0.25]], "relaxed_in": "r²SCAN", "starting_structure": "a calculated one from the Open Quantum Materials Database"}, "values": {"unscreened_plasma_energy_of_free_electrons_eV": 2.77, "least_unscreened_plasma_energy_over_polarisations_eV": 2.08, "polarisation_of_plasmon_and_onset": "across c", "lowest_plasmon_eV": 9.86, "interband_onset_eV": null, "reflectance_percent": {"450 nm": 61, "550 nm": 61, "633 nm": 63, "650 nm": 63}, "permittivity_at_633_nm": {"ε1": -1.9, "ε2": 34}, "interband_ε2": {"0.5 eV": 99, "0.75 eV": 79, "1 eV": 55, "1.25 eV": 49, "1.5 eV": 43, "2 eV": 33, "3 eV": 20, "5 eV": 10}, "plasmonic_quality_−ε1/ε2_at_633_nm": 0.06, "colour_CIELAB": {"L*": 83, "a*": 0, "b*": 1, "C*": 1}, "sunlight_absorbed_by_an_opaque_piece_percent": 35, "daylight_through_a_10_nm_film_percent": 14, "width_of_hyperbolic_range_eV": 0.0, "absorption_of_a_small_sphere_in_water_um2_per_um3": {"400 to 700 nm": 10, "700 to 1350 nm": 3.1}, "mean_interband_ε2_from_800_to_2500_nm": 63}, "ground_state": {"method": "r²SCAN", "program": "dft", "energy_above_hull_meV_per_atom": 144, "magnetic_order": "ferrimagnetic", "kind_of_order_is_decided_in_this_method": false}, "notes_on_the_results": {"notes": ["The free electrons' plasma energy is 2.77 eV (3.1 across c and 2.1 along c). The plasmon is given for light polarised across c, where the crystal conducts best. With the transitions between bands, the lowest plasmon lies at 9.86 eV, where that polarisation's ε₁ rises through zero and ε₂, with the free electrons' part, is 1.5.", "For light polarised across c, the ε₂ of the transitions between bands is already over 1 at 0.3 eV, the lowest energy that is looked at, so no onset is given. A clear window, in which it stays under 1 just above the plasmon, is looked for only where the plasmon lies under 5 eV.", "At 633 nm, by axis, ε is −3.7 + 34i across c and 1.9 + 32i along c. Depending on the polarisation, it reflects 64% across c and 60% along c, a contrast of 4 points.", "The absorption of a small sphere of it in water has no strong, clear peak between 0.5 and 5 eV, but rises to 44 μm² per μm³ by 5 eV. The sphere's plasmon needs ε₁ near −3.5 and a small ε₂.", "From 0.3 eV, the lowest energy that is looked at, to 1.56 eV, ε₁ is negative for one polarisation and positive for another, and that is the widest of several such stretches. But to count as hyperbolic it has to be larger in size than ε₂ in both, and no such range is 0.05 eV wide. Within that stretch it comes nearest at 0.32 eV, where ε is −63 + 201i across c and 35 + 99i along c.", "The remaining notes are on the crystal's structure and ground state.", "The magnetic order is undecided, since the lowest states are too close to rank with confidence.", "In its magnetic order, a distortion shifts atoms by up to 0.06 Å, which is averaged out in the structure that is given."]}, "run_times": {"this_property": ["r²SCAN single point with independent-particle optics (12 atoms, 847 k-points, 207 bands, k·p interpolation between the k-points, spin-polarised): 2.2 min on 16 vCPUs (AMD EPYC)."]}}